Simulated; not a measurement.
{"formula": "CaMg3Sn2", "space_group": "C2/m", "property": "electric field gradients and quadrupole couplings", "method": {"name": "r²SCAN", "program": "dft", "known_error": "In our tests on 74 crystals, 83 quadrupole couplings of various elements lay typically 10% from the measured ones, and within 25% four times in five, though small ones can be far off."}, "notes": ["The gradients are for atoms at rest. Vzz is the tensor's principal value of largest size. A coupling is the size of eQVzz/h, for the isotope's tabulated quadrupole moment Q (Stone, IAEA, INDC(NDS)-0833, 2021). A site's number counts its element's sites in the structure's order.", "Spin–orbit coupling is left out, which can move the gradients at and beside Sn. In our tests it moved some heavy elements' by next to nothing, and Bi's in Bi₂Se₃ by over half."], "caution": "Some of these results are doubtful; see the notes after them.", "structure": {"cell": {"a": 18.003, "b": 4.577, "c": 8.73, "beta": 118.93}, "sites": [["Ca", "4i", 0.1378, 0, 0.2172], ["Mg", "4i", 0.0479, 0, 0.7023], ["Mg", "4i", 0.3149, 0, 0.088], ["Mg", "4i", 0.3987, 0, 0.4832], ["Sn", "4i", 0.2139, 0, 0.7065], ["Sn", "4i", 0.4895, 0, 0.153]], "relaxed_in": "r²SCAN", "starting_structure": "a calculated one from the Alexandria database"}, "values": {"sites": {"Ca": {"Vzz_1e21_V_per_m2": 2.17, "asymmetry": 0.13, "isotope": "43Ca", "quadrupole_coupling_size_MHz": 2.14, "highest_NQR_line_MHz": 0.459}, "Mg1": {"Vzz_1e21_V_per_m2": 1.0, "asymmetry": 0.14, "Vzz_axis": "at 84° to its shortest bond (to Sn)", "isotope": "25Mg", "quadrupole_coupling_size_MHz": 4.83, "highest_NQR_line_MHz": 1.44}, "Mg2": {"Vzz_1e21_V_per_m2": -0.46, "asymmetry": 0.88, "Vzz_axis": "at 51° to its shortest bond (to Sn)", "isotope": "25Mg", "quadrupole_coupling_size_MHz": 2.22, "highest_NQR_line_MHz": 0.6}, "Mg3": {"Vzz_1e21_V_per_m2": 0.98, "asymmetry": 0.81, "Vzz_axis": "at 81° to its shortest bond (to Sn)", "isotope": "25Mg", "quadrupole_coupling_size_MHz": 4.72, "highest_NQR_line_MHz": 1.29}, "Sn1": {"Vzz_1e21_V_per_m2": 5.35, "asymmetry": 0.04}, "Sn2": {"Vzz_1e21_V_per_m2": 15.8, "asymmetry": 0.17}}}, "ground_state": {"method": "r²SCAN", "program": "dft", "energy_above_hull_meV_per_atom": 105, "magnetic_order": "none"}, "notes_on_the_results": {"notes": ["At Ca, Sn1 and Sn2, a coarser mesh of k-points may change the gradient by up to a quarter, or by 0.04 × 10²¹ V/m² where it is small.", "Where the asymmetry is near 1, Vzz's sign and axis say little."]}, "run_times": {"this_property": ["r²SCAN single point with electric field gradients, 2 runs (12 atoms): 6 s (288 k-points) and 33 s (648 k-points) on 16 vCPUs."]}}